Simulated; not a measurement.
{"formula": "PdSe2O5", "space_group": "C2/c", "property": "doping limits", "method": {"name": "r²SCAN+rVV10 supercells of the charged native defects, at one k-point, corrected for their size, and set against HSE06's band edges", "program": "VASP 6.6.1, with our DFT code for the band edges and the permittivity, and pydefect 0.10.1 for the correction", "known_error": "Where two crystals' limits differed by 0.75 eV or more, the one with the lower value had reached the higher measured carrier density in 26 of 26 p-type pairs, mostly against three oxides, and 36 of 47 n-type ones, and in wide gaps the limits can be too hopeful by 0.7 eV or more."}, "notes": ["The limits are from vacancies of Pd, Se and O; the vacancy of a whole Se₂O₅ ion; interstitial Pd, Se and O; the antisites O on Pd, O on Se, Pd on O, Se on O, Se on Pd and Pd on Se. Net charges are in brackets, with any spin. With its electrons paired, each is taken at its usual charges, or, if it has none, at growing charges of both signs, up to one that is too great for it, and beyond 4 only as far as its ions' full charges lead. Unpaired electrons are tried where one of those states has a level for them. A listed state needn't be the defect's stable one anywhere in the gap, and at a high charge may include carriers that the host traps beside it. No molecular ion was calculated as an interstitial. The supercell has 80 atoms, and its images lie 10.4 Å apart. There, at one mean-value k-point, away from Γ, VASP relaxed 102 defect structures with PBEsol, and then, with r²SCAN+rVV10, each defect's best at each charge that it held. A relaxation stops, often at its first step in the second functional, once it is predicted to gain under 4 meV more in the first or 8 meV in the second, and that gain is counted. One that runs out of steps may have up to 50 meV left. The size correction (after Kumagai and Oba) uses a static permittivity of 5.7 to 8.3 by axis.", "A limit is the Fermi level at which the first of these native defects costs nothing, and says nothing of whether a dopant dissolves or is shallow.", "The remaining notes are on the crystal's structure and ground state.", "In our tests on compounds of Rh, Ir, Pd, Pt or Au with oxygen or a halogen, the gap in r²SCAN+rVV10 was typically 30 to 50% narrower than HSE06's, which may itself be too wide."], "values": {"host_band_gap_eV": 2.85, "p_type_limit_above_valence_band_eV": -0.27, "n_type_limit_below_conduction_band_eV": 0.35, "growth_for_these_limits": "the one that needs the least gas"}, "structure": {"cell": {"a": 12.172, "b": 5.598, "c": 7.065, "beta": 107.59}, "sites": [["Pd", "4a", 0, 0, 0], ["Se", "8f", 0.1397, 0.4115, 0.3208], ["O", "4e", 0, 0.5509, 0.25], ["O", "8f", 0.1296, 0.2299, 0.1266], ["O", "8f", 0.1292, 0.2314, 0.5076]], "relaxed_in": "r²SCAN+rVV10", "starting_structure": "a measured one from the Crystallography Open Database"}, "ground_state": {"method": "r²SCAN+rVV10", "program": "our DFT code", "energy_above_hull_meV_per_atom": 0, "magnetic_order": "none"}, "notes_on_the_results": {"notes": ["Aligned by the mean electrostatic potential, HSE06's valence-band top lies 0.97 eV below r²SCAN+rVV10's, and its conduction-band bottom 0.70 eV above r²SCAN+rVV10's, whose gap is 1.19 eV with the supercell's settings. In compounds of Pd, HSE06's gap may err either way, and the limits with it, which we haven't checked. The chemical potentials are bounded by the crystal's competing phases, calculated in our DFT code with r²SCAN+rVV10 at 0 K, and by O₂ at 1000 K and 1 bar, with free energies from CODATA and the NIST-JANAF tables. Any lower form of its own formula is ignored.", "p-type limit: −0.27 eV, counted from the valence-band top into the gap, and so inside the band. Only with the Fermi level there would Pd on O (2+) cost nothing. In a gap this wide, the error in that edge leaves it open whether p-type doping is hindered. This is with chemical potentials, counted from the elements at 0 K, of −0.38 eV for Pd, −0.38 eV for Se and −0.94 eV for O, in equilibrium with solid SeO₂ from the Materials Project and solid PdSe from the Materials Project. By these energies the crystal can't form from O₂ at 1000 K and 1 bar (−1.10 eV for O), so the growth that needs the least of that gas is taken, whether or not it is the best. For p-type doping it is usually the worst.", "In that growth, with the Fermi level at the valence-band top, the formation energies, in the order in which the donors would pin it, are 0.54 eV for Pd on O (2+), 0.37 eV for Se on Pd (+, spin 1/2), 1.34 eV for interstitial Se (3+, spin 1/2), 0.94 eV for Se on O (2+), 1.52 eV for interstitial Pd (2+), 1.00 eV for Pd on O (+, spin 1/2), 1.17 eV for interstitial Pd (+, spin 1/2), 2.40 eV for interstitial Se (2+), 1.33 eV for Se on O (+, spin 1/2), 3.29 eV for the Se₂O₅ vacancy (2+), 2.49 eV for interstitial Se (+, spin 1/2) and 4.66 eV for the Se₂O₅ vacancy (+, spin 1/2). Where a defect costs more at a greater charge, by these energies it never takes that charge with the Fermi level in the gap. Pd on O (2+) has 2 Se at 2.36 Å, 4 O at 2.39 to 2.86 Å and 2 Pd at 2.64 to 2.71 Å, where O had 2 Se at 1.80 Å and 2 O at 2.70 Å, and lies 0.7 Å off the site.", "n-type limit: 0.35 eV, counted from the conduction-band bottom into the gap. With the Fermi level there, the Pd vacancy (2−) costs nothing. This is in the same growth.", "In that growth, with the Fermi level at the conduction-band bottom, the formation energies, in the order in which the acceptors would pin it, are −0.70 eV for the Pd vacancy (2−), 0.08 eV for interstitial O (2−), 0.76 eV for Pd on Se (2−), 1.74 eV for the Se vacancy (4−), 1.60 eV for the Se vacancy (3−, spin 1/2), 2.55 eV for O on Pd (2−), 1.29 eV for interstitial O (−, spin 1/2), 1.33 eV for Pd on Se (−, spin 1/2), 3.08 eV for O on Se (2−), 3.50 eV for Pd on O (2−), 2.13 eV for Pd on O (−, spin 1/2), 2.59 eV for O on Pd (−, spin 1/2) and 3.70 eV for O on Se (−, spin 1/2). Where a defect costs more at a greater charge, by these energies it never takes that charge with the Fermi level in the gap. Around the Pd vacancy (2−), its 4 nearest O (at first 2.02 Å away) move about 0.3 Å outwards.", "The O vacancy (2+), the O vacancy (+), interstitial Se (6+), interstitial Se (4+), interstitial Se (5+), O on Pd (2+), O on Pd (+), O on Se (2+), O on Se (+), Pd on O (4+), Pd on O (3+), Se on O (4+), Se on O (3+), Se on Pd (4+), Se on Pd (2+) and Se on Pd (3+) are left out, since each doesn't hold that charge here, and takes electrons from the valence band or from distant atoms. O on Pd (4−), O on Pd (3−), O on Se (4−), O on Se (3−), Pd on O (4−), Pd on O (3−), Se on O (2−) and Se on O (−) are left out, since each doesn't hold that charge here, and gives electrons to the conduction band or to distant atoms. Whether a defect holds a charge was tested only in PBEsol or r²SCAN, so a state that is left out might be held with the Fermi level between r²SCAN's band edge and HSE06's. Both limits lie beyond r²SCAN's own band edges, so such a state could pin the Fermi level sooner. A hole or an electron in a wide orbital that is made of a band's own states is taken to move with that band's edge from r²SCAN to HSE06. The formation energies above include that change, which is 0.97 eV for the Se₂O₅ vacancy (+, spin 1/2) and 1.39 eV for Pd on O (2−)."]}, "run_times": {"this_property": ["Our DFT code, r²SCAN single point, 2 runs (16 atoms): 14 s (48 k-points) and 14 s (200 k-points) on 4 vCPUs.", "Our DFT code, r²SCAN single point with band energies (16 atoms, 48 k-points, bands at 88 k-points): 10 s on 16 vCPUs (AMD EPYC).", "Our DFT code, r²SCAN single point with band energies, 2 runs (16 atoms): 13 s (48 k-points, bands at 26 k-points) and 14 s (108 k-points, bands at 4 k-points) on 4 vCPUs.", "Our DFT code, HSE06 single point with band energies (16 atoms, 75 k-points, bands at 2 k-points): 1.8 min on 16 vCPUs (AMD EPYC).", "Our DFT code, r²SCAN DFPT Γ-point phonons, permittivity and Born charges with their ground state (16 atoms, 120 k-points, further k-points of its own for the field's response): 1.9 min on 16 vCPUs (AMD EPYC).", "pydefect, finite-size charge corrections, 127 runs: 2 to 4 s each on 4 vCPUs (AMD EPYC), summing to 5.6 min.", "Its runs, timed or not, include those on the perfect crystal, and any on an element, but not those behind its hull of competing phases."]}}